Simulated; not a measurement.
{"formula": "SrFeAl3", "space_group": "Pm-3m", "property": "orbital make-up of the electronic states", "method": {"name": "r²SCAN, with Löwdin's projections of the states", "program": "our DFT code", "known_error": "In our tests on 61 crystals, our DFT code and VASP agreed within 0.05 eV on a centre and 1 point on a share nine times in ten, but another choice of orbitals often changes a share by 10 to 60% of itself, and typically moves a centre by 0.1 eV, or by 0.3 for an early metal's d and 0.7 for a metal's p."}, "notes": ["Our DFT code projects the states on free atoms' orbitals, made orthogonal by Löwdin's method, and our own script averages over energy, so counts and shares are approximate.", "A shell's centre is the mean energy of the middle 80% of its filled states, over all its element's atoms, and its marks are the means around their 10% and 90% points. Its count includes its share of the bonds, so a formally empty shell has one too.", "Energies are from the Fermi level, and states are counted down to −12 eV, or −17 for Al 3p. A shell may have gaps between its marks, so its centre is a mean and needn't be a level. Weight in a distant band can pull a mark far out, and the centre too.", "Densities of states are of both spins, and are converged to about 5%, except beside narrow peaks and in dips. Those at the Fermi level are averaged over about 0.1 eV, so beside a steep edge they take in its tail.", "The rest of the states lies in shells that aren't named, such as most elements' outer s, or in no orbital, as between the atoms. Most metals' empty p shells aren't projected on, so their neighbours' counts and shares take in part of that weight.", "The empty d shell of Sr is projected on for the shares, and not for the counts.", "The d shell of Sr is wide enough to take in part of the neighbours' states, so its weight at the Fermi level can be too high.", "The remaining notes are on the crystal's structure and ground state.", "r²SCAN puts the magnetic metals Cr, Fe and Co too low in energy beside many of their compounds, so one that has been made can seem unstable, most of all where that element is among its competing phases.", "r²SCAN can give a metal moments that are too large, or that the real one lacks, and can choose the wrong order."], "structure": {"cell": {"a": 4.622}, "sites": [["Sr", "1a", 0, 0, 0], ["Fe", "1b", 0.5, 0.5, 0.5], ["Al", "3c", 0, 0.5, 0.5]], "relaxed_in": "r²SCAN", "starting_structure": "a calculated one from the Alexandria database"}, "values": {"filled_shells": {"Fe 3d": {"electrons_per_atom": 7.2, "centre_eV": -2.0, "lower_mark_eV": -3.2, "upper_mark_eV": -0.8}, "Al 3p": {"electrons_per_atom": 2.3, "centre_eV": -2.72, "lower_mark_eV": -6.0, "upper_mark_eV": -0.9}}, "states_at_the_fermi_level_per_eV_per_atom": 0.2, "mean_states_per_eV_per_atom_in_ranges_from_the_fermi_level": {"−1.5 to 0 eV": 0.41, "−0.3 to 0 eV": 0.27, "0 to 0.3 eV": 0.21, "0 to 1.5 eV": 0.36}, "shares_at_the_fermi_level_percent": {"Fe 3d": 37, "Al 3p": 32, "Sr 4d": 27, "the rest": 4}, "states_at_the_fermi_level_per_eV_per_atom_of_its_element": {"Sr 4d": 0.26, "Fe 3d": 0.37, "Al 3p": 0.1}}, "ground_state": {"method": "r²SCAN", "program": "our DFT code", "energy_above_hull_meV_per_atom": 96, "magnetic_order": "ferromagnetic"}, "notes_on_the_results": {"notes": ["Within 1.5 eV of the Fermi level the density of states, per eV and atom and averaged over about 0.1 eV, is highest (1.21) at the lower end of that range. Within 1.5 eV of the Fermi level it is lowest (0.18) at +0.05 eV."]}, "run_times": {"this_property": ["Our DFT code, r²SCAN single point with density of states, 2 runs (5 atoms, 8×8×8 k-mesh, 14×14×14 k-mesh for the density of states, spin-polarised): 27 to 28 s each on 4 vCPUs (AMD EPYC).", "Of these, the runs added for the analysis of the shells (methods run: r²SCAN) used 1.8 vCPU-minutes.", "Of these, the runs added for the analysis of the Fermi level (methods run: r²SCAN) used 1.9 vCPU-minutes.", "A calculation may also rest on runs that weren't added for it."]}}